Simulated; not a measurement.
{"formula": "Mn2Fe3", "space_group": "C2/c", "property": "a calculation that gave no result", "of": {"calculation": "magnetocrystalline anisotropy", "settings": {"functional": "r2SCAN", "self-consistent": false}}, "method": {"name": "magnetocrystalline anisotropy, for the crystal as relaxed in r²SCAN", "program": "dft"}, "notes": ["The remaining notes are on the crystal's structure and ground state.", "r²SCAN puts the magnetic metals Cr, Fe and Co too low in energy beside many of their compounds, so one that has been made can seem unstable, most of all where that element is among its competing phases.", "r²SCAN can give a metal moments that are too large, or that the real one lacks, and can choose the wrong order.", "r²SCAN's large moments on Mn made several metals' volumes over 5% too large in our tests."], "structure": {"cell": {"a": 9.131, "b": 4.805, "c": 6.607, "beta": 113.64}, "sites": [["Mn", "8f", 0.1019, 0.1466, 0.4534], ["Fe", "4e", 0, 0.6301, 0.25], ["Fe", "8f", 0.1953, 0.3584, 0.1444]], "relaxed_in": "r²SCAN", "starting_structure": "a calculated one from the Alexandria database"}, "ground_state": {"method": "r²SCAN", "program": "dft", "energy_above_hull_meV_per_atom": 175, "magnetic_order": "ferromagnetic"}, "notes_on_the_results": {"notes": ["The anisotropy is not settled, since the spins' response to spin–orbit coupling comes out unstable. An unstable response may be the method's fault, or the calculated collinear order may be no minimum.", "The remaining notes are on the crystal's structure and ground state.", "Another structure of this formula, one built by analogy with a form of Fe₃Ni₂, in space group P4/mmm, lies 48 meV per atom below the crystal."]}, "run_times": {"this_calculation": ["r²SCAN single point with force-theorem magnetic anisotropy, stopped by an error, 3 runs (10 atoms, 288 k-points, spin-polarised): 49 s to 1.9 min each on 16 vCPUs (AMD EPYC), summing to 3.6 min."]}}